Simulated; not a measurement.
{"material": "amorphous Sb₄₀S₅₀Te₁₀", "nominal_atomic_percent": {"S": 50.0, "Sb": 40.0, "Te": 10.0}, "how_its_cells_were_made": "A learned potential (a NEP) cooled 6 melts of about 100 atoms (starting temperature 1200 K) at 0.7 K/ps, under 0.3 GPa, and another, PET-MAD, annealed them. VASP, in r²SCAN+rVV10 without spin, then relaxed each glass's atoms and volume at 0 K. The melts were cooled under a load, which was chosen to bring six trial glasses near their measured densities. So fast a quench leaves more disorder than a real glass has, and the composition may really crystallise or unmix.", "cell": "Number 2 of 6. One cell's values scatter about the glass's.", "atoms_in_the_cell": {"S": 50, "Sb": 40, "Te": 10}, "structure": {"method": "A learned potential's quench, last relaxed in r²SCAN+rVV10 by our DFT code.", "cubic_cell_side_angstrom": 14.284, "positions_angstrom": {"S": [[6.82, 5.38, 0.37], [6.48, 3.46, 3.46], [5.8, 12.62, 6.36], [0.07, 6.61, 11.31], [8.57, 0.54, 10.15], [6.6, 6.72, 8.07], [11.71, 7.61, 13.18], [1.24, 0.08, 13.66], [3.74, 6.34, 5.98], [11.33, 4.54, 11.84], [11.5, 1.22, 11.37], [9.46, 12.49, 12.59], [3.56, 9.94, 4.74], [6.11, 7.27, 3.27], [10.06, 2.74, 0.52], [8.12, 0.08, 4.39], [6.74, 0.09, 1.18], [5.59, 11.04, 13.98], [5.36, 5.56, 11.26], [11.96, 10.72, 0.18], [10.59, 11.03, 3.48], [0.83, 0.07, 8.2], [2.68, 11.91, 1.56], [6.31, 2.77, 9.27], [11.81, 9.63, 10.27], [2.96, 5.58, 13.97], [2.11, 0.64, 4.79], [10.45, 6.34, 6.76], [1.01, 3.35, 1.98], [9.09, 3.24, 6.08], [4.36, 2.51, 0.51], [14.03, 9.65, 3.33], [12.61, 5.09, 0.72], [2.65, 8.9, 13.87], [2.52, 7.23, 2.89], [13.68, 13.08, 2.27], [8.47, 8.85, 5.36], [1.22, 3.42, 6.61], [6.57, 11.29, 3.27], [2.69, 11.56, 11.82], [11.32, 10.06, 6.79], [4.81, 2.74, 6.42], [13.69, 6.76, 7.81], [13.62, 12.49, 11.08], [13.42, 3.44, 9.31], [13.51, 12.65, 5.63], [12.25, 2.53, 3.48], [8.23, 3.33, 12.1], [0.91, 10.64, 8.37], [10.29, 13.92, 1.47]], "Sb": [[3.57, 11.57, 6.62], [13.0, 2.7, 1.12], [10.77, 7.93, 4.92], [5.57, 3.06, 11.63], [8.04, 1.08, 6.64], [10.28, 9.63, 13.01], [13.53, 12.43, 8.16], [11.57, 13.05, 13.84], [13.65, 2.44, 11.59], [11.98, 7.0, 10.79], [1.35, 7.13, 0.73], [1.21, 11.89, 13.82], [4.11, 9.85, 1.35], [0.99, 8.01, 4.7], [4.4, 1.45, 8.48], [4.51, 0.01, 0.16], [0.07, 1.17, 6.08], [0.69, 10.39, 10.82], [7.55, 11.78, 1.06], [10.02, 9.09, 8.68], [10.33, 5.13, 14.05], [2.89, 3.01, 4.89], [7.53, 6.03, 10.28], [4.34, 5.82, 8.39], [5.15, 5.18, 2.22], [11.53, 13.32, 3.54], [0.85, 11.8, 3.84], [2.11, 3.25, 14.1], [10.32, 13.13, 9.8], [9.83, 2.8, 2.98], [8.24, 0.54, 12.71], [6.45, 7.77, 14.16], [5.82, 13.53, 4.01], [1.14, 0.12, 11.11], [12.57, 5.03, 6.48], [9.96, 2.94, 10.36], [0.76, 5.34, 9.3], [9.32, 11.15, 5.6], [7.56, 4.97, 5.08], [5.25, 8.19, 5.45]], "Te": [[7.38, 8.55, 11.55], [8.76, 8.85, 1.12], [5.66, 14.04, 11.82], [2.81, 2.79, 10.43], [13.43, 6.0, 3.99], [9.52, 5.7, 3.12], [8.3, 11.28, 9.04], [3.21, 8.21, 9.63], [10.65, 0.15, 7.21], [4.91, 10.09, 8.64]]}}, "density": {"method": "The volume that VASP's r²SCAN+rVV10 gave after the learned potential's quench.", "known_error": "It was about 4% under the measured density in 32 chalcogenide glasses and films.", "g_per_cm3": 4.42}, "thermal_conductivity": {"method": "Calculated by the harmonic theory of Allen and Feldman, in r²SCAN+rVV10 without spin, by our plane-wave PAW DFT code. That relaxed the cell's atoms again at its volume, to 0.003 eV/Å, and found its force constants by perturbation theory, at 300 eV and Γ. They were interpolated to 4×4×4 wavevectors, with the long-ranged forces of the Born charges. A mode's diffusivity sums its couplings to the others by the heat flux, and we gave that sum's delta function a Gaussian's standard deviation of 0.42 meV, which is four spacings of the lower half of the modes. The modes have Bose–Einstein statistics, and the structure is frozen at every temperature. Anharmonicity, the long free paths of sound waves, any electrons' heat and a film's interfaces are left out.", "known_error": "It usually reads low, and it failed its check on changes. For about 35 chalcogenide glasses and films at room temperature, it gave a median of about 0.75 of the measured value, and 0.6 to 1.15 for eight in ten. Most bulk selenides read about 0.7, as did Ge₂Sb₂Te₅, the best-measured film, while one laboratory's films and two Te-rich glasses mostly read high. It followed the changes among bulk Ge–Ga–Se glasses, but among like tellurides it did worse than assuming none. Other temperatures are unchecked, and many such glasses soften or crystallise below 600 K.", "at_300_k_w_per_m_k": 0.184, "along_x_y_and_z_at_300_k_w_per_m_k": [0.157, 0.204, 0.191], "by_temperature_w_per_m_k": {"100 K": 0.148, "150 K": 0.166, "200 K": 0.175, "250 K": 0.181, "300 K": 0.184, "400 K": 0.187, "500 K": 0.189, "600 K": 0.19}}, "dielectric_response": {"method": "Perturbation theory in r²SCAN+rVV10 by our DFT code, on one shifted k-point, with the ions' part from the harmonic modes at Γ. One soft mode can dominate that part in a cell.", "known_error": "These weren't checked against measurements, and defect levels in a quenched cell's gap can inflate them. In 99 chalcogenide cells the electronic constant was a median 6% above that of a method in VASP, and the static one 9%.", "electronic_dielectric_constant": 8.95, "static_dielectric_constant": 23.1, "mean_born_charges_e": {"S": -2.25, "Sb": 3.16, "Te": -1.42}}, "run_times": ["r²SCAN+rVV10 relaxation, perturbation theory with a field and Allen–Feldman sums in our DFT code (100 atoms): 794 s on 16 vCPUs (AMD EPYC)."]}